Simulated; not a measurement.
{"formula": "TaNbO4", "space_group": "C2/m", "property": "surface energy and band edges", "of": {"face": "(1 1 0)", "termination": "O, with O at 0.34 Å and Ta at 0.61 Å beneath it as cut"}, "method": {"name": "r²SCAN on a slab, with HSE06 for the band edges that are marked so", "program": "dft", "known_error": "In our tests on ten faces, ionisation energies were on average 0.4 eV off in HSE06 and 0.8 in r²SCAN, and up to 1.1 and 1.7 too low (MgO), and seven faces' affinities 0.3 and 0.4 eV off on average, and up to 0.9 and 1.2; the surface energy is untested."}, "notes": ["The cut breaks 4.5 Nb–O (2.05 Å) and 4.5 Ta–O (2.02 Å) bonds per nm², for the two new faces together.", "The slab is bare and stoichiometric. A learned potential (PET-OMat) chose its cut and starting positions, from which r²SCAN relaxed it, with its middle held. A reconstruction may have been missed.", "The values leave out spin–orbit coupling."], "caution": "The crystal's structure or ground state is in some doubt; see the notes after the results.", "structure": {"cell": {"a": 13.19, "b": 3.872, "c": 6.874, "beta": 112.17}, "sites": [["Ta", "4i", 0.1939, 0, 0.267], ["Nb", "4i", 0.088, 0, 0.6561], ["O", "4i", 0.0657, 0, 0.3334], ["O", "4i", 0.1378, 0, 0.9872], ["O", "4i", 0.2678, 0, 0.6558], ["O", "4i", 0.359, 0, 0.3294]], "relaxed_in": "r²SCAN", "starting_structure": "a calculated one from the Open Quantum Materials Database", "slab": {"atoms": 60, "thickness_A": 18.5, "surface_cell": {"a": 6.87, "b": 6.87, "gamma": 111.2}}}, "values": {"surface_energy_J_per_m2": 1.12, "ionisation_energy_eV": 3.66, "electron_affinity_eV": 3.38, "ionisation_energy_hse06_eV": 3.91, "electron_affinity_hse06_eV": 3.08, "gap_at_face_eV": 0.28, "tensile_surface_stress_averaged_over_directions_N_per_m": 2.2, "outer_atoms_move_out_from_slab_middle_A": {"O": 0.02}}, "ground_state": {"method": "r²SCAN", "program": "dft", "energy_above_hull_meV_per_atom": 58, "magnetic_order": "none"}, "notes_on_the_results": {"notes": ["The remaining notes are on the crystal's structure and ground state.", "In r²SCAN, a gap as narrow as this crystal's is often half the real one, or less."]}, "run_times": {"this_property": ["The learned potential PET-OMat, first guess at the structure, which DFT may not use (12 atoms): 7 s on 4 vCPUs (Intel Xeon).", "The learned potential PET-OMat, screening and relaxations of candidate slabs, 3 runs (at most 128 atoms): from 73 s (1 face) to 7.2 min (15 faces) on 16 vCPUs (Intel Xeon), summing to 9.8 min.", "r²SCAN relaxation in a fixed cell, 3 runs (cell with vacuum): from 3 s (24 atoms, 36 k-points, 8 steps) to 5 s (48 atoms, 30 k-points, 11 steps) on one H100 GPU, summing to 14 s.", "r²SCAN relaxation in a fixed cell (36 atoms, 16 k-points, cell with vacuum, 7 steps): 20 s on 16 vCPUs (AMD EPYC).", "r²SCAN single point, 2 runs (cell with vacuum): 3 s (24 atoms, 64 k-points) and 3 s (36 atoms, 25 k-points) on one H100 GPU.", "r²SCAN single point, 2 runs (12 atoms): 21 s (250 k-points) and 44 s (384 k-points) on 4 vCPUs.", "r²SCAN single point, 2 runs: 28 s (48 atoms, 56 k-points, cell with vacuum) and 35 s (24 atoms, 616 k-points) on 16 vCPUs (AMD EPYC).", "r²SCAN relaxation in a fixed cell, 3 runs (cell with vacuum): from 28 s (36 atoms, 36 k-points, 5 steps) to 2.6 min (72 atoms, 30 k-points, 11 steps) on 16 vCPUs (AMD EPYC), summing to 3.9 min.", "r²SCAN single point, 5 runs (cell with vacuum): from 11 s (36 atoms, 9 k-points) to 1.7 min (72 atoms, 56 k-points) on 16 vCPUs (AMD EPYC), summing to 3.1 min.", "r²SCAN single point (24 atoms, 15 k-points, cell with vacuum): 20 s on 4 vCPUs (AMD EPYC).", "r²SCAN single point with band energies, 2 runs (cell with vacuum): 38 s (36 atoms, 64 k-points, bands at 32 k-points) and 51 s (60 atoms, 25 k-points, bands at 20 k-points) on 16 vCPUs (AMD EPYC).", "r²SCAN single point with band energies, 2 runs (12 atoms, bands at 1 k-point): 9 s (135 k-points) and 11 s (108 k-points) on 4 vCPUs (AMD EPYC).", "HSE06 single point with band energies (12 atoms, 108 k-points, bands at 2 k-points): 20 s on 16 vCPUs (AMD EPYC).", "HSE06 single point (12 atoms, 108 k-points): 87 s on 16 vCPUs (Intel Xeon).", "HSE06 single point, 3 runs (cell with vacuum): from 42 s (24 atoms, 15 k-points) to 2.2 min (48 atoms, 9 k-points) on 16 vCPUs (AMD EPYC), summing to 3.9 min.", "Together these used 6.9 vCPU-hours and 20 s of an H100.", "These runs were for 3 cuts of its faces together."]}}